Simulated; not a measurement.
{"formula": "PuIClF", "space_group": "R3m", "property": "band gap", "method": {"name": "HSE06, without phonons or spin–orbit coupling", "program": "dft", "known_error": "We have no test on such magnets, and in our tests on four magnetic dioxides of actinides HSE06 missed the measured gap by 0.3 eV on average."}, "notes": ["The least direct gap is taken within one spin.", "Spin–orbit coupling, which is left out, splits a partly filled f shell, and may change this gap markedly.", "Coordinates of k are in the reciprocal axes of the conventional cell.", "The remaining notes are on the crystal's structure and ground state.", "A partly filled 5f shell has several states in r²SCAN, and a calculation can end in one that is up to 0.1 eV per atom above the lowest, with another gap and another ranking of the magnetic orders.", "r²SCAN puts the filled 5f levels of plutonium too high and the empty ones too low, so the real gap may be much wider than r²SCAN's, as it was by 1.5 to 2 eV in our tests of three dioxides.", "r²SCAN+rVV10 can choose the wrong magnetic order, or give one to a crystal that really has none."], "caution": "The crystal's structure or ground state is in some doubt; see the notes after the results.", "values": {"band_gap_eV": 2.67, "gap_type": "indirect", "valence_top_at": "zone-boundary point k = (0, 0, 1.5)", "conduction_bottom_at": "zone-boundary point k = (0, 0.5, 1)", "least_direct_gap_eV": 2.73, "least_direct_gap_at": "zone-boundary point k = (0, 0, 1.5)", "band_gap_with_spin_orbit_eV": null}, "structure": {"cell": {"a": 4.147, "c": 21.117}, "sites": [["Pu", "3a", 0, 0, 0], ["I", "3a", 0, 0, 0.2278], ["Cl", "3a", 0, 0, 0.4124], ["F", "3a", 0, 0, 0.6663]], "relaxed_in": "r²SCAN+rVV10", "starting_structure": "a calculated one from the Alexandria database"}, "ground_state": {"method": "r²SCAN+rVV10", "program": "dft", "energy_above_hull_meV_per_atom": 4, "band_gap_eV": 0.61, "band_gap_with_spin_orbit_eV": 0.54, "magnetic_order": "ferromagnetic", "kind_of_order_is_decided_in_this_method": false}, "notes_on_the_results": {"notes": ["Both edges belong to the majority spin.", "HSE06 with spin–orbit coupling isn't set up here for magnets. The change that the coupling makes in r²SCAN+rVV10 would leave a gap of 2.59 eV, but what it does to this partly filled shell there needn't hold in HSE06.", "The remaining notes are on the crystal's structure and ground state.", "The ground state's moments on plutonium are the spins alone, without the orbital moments that spin–orbit coupling brings. The real moments on plutonium, and their order, may be quite different, or they may vanish.", "The magnetic order is undecided, since the lowest states are too close to rank with confidence.", "A distortion to a lower symmetry strains the crystal by up to 0.5% and shifts atoms by up to 0.01 Å, which is averaged out in the structure that is given."]}, "run_times": {"this_property": ["HSE06 single point with band energies, 2 runs (4 atoms, 64 k-points, bands at 8 k-points, spin-polarised): 2.1 to 6.8 min each on 16 vCPUs (Intel Xeon).", "PBEsol+U single point, 2 runs (4 atoms, 24 k-points, spin-polarised): 10 to 25 s each on 4 vCPUs (Intel Xeon).", "PBEsol+U search for the lowest filling of the orbitals (4 atoms, 24 k-points, spin-polarised, light settings): 44 s on 4 vCPUs (Intel Xeon).", "Together these used 2.5 vCPU-hours."]}}